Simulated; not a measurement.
{"material": "amorphous Si₉₅La₅ oxide", "nominal_atomic_percent": {"La": 1.68, "O": 66.39, "Si": 31.93}, "how_its_cells_were_made": "The learned potential PET-MAD-S 1.6 cooled 6 melts of about 101 atoms (starting temperature 4400 to 4500 K) at 96 to 99 K/ps, with its pressure corrected to DFT's, to 45% of their starting temperature, and then to 300 K in a few ps. VASP, in r²SCAN+rVV10 without spin, then relaxed each glass's atoms and volume at 0 K. Springs kept the hot anions from pairing. So fast a quench leaves more disorder than a real glass has, and the composition may really crystallise or unmix.", "cell": "Number 2 of 6. One cell's values scatter about the glass's.", "atoms_in_the_cell": {"La": 2, "O": 67, "Si": 32}, "structure": {"method": "A learned potential's quench, last relaxed in r²SCAN+rVV10 by our DFT code.", "cubic_cell_side_angstrom": 11.635, "positions_angstrom": {"La": [[9.57, 11.23, 3.83], [10.95, 6.9, 4.62]], "O": [[10.73, 8.68, 7.65], [3.39, 7.82, 5.09], [1.77, 4.78, 7.77], [8.1, 8.98, 7.61], [9.46, 10.88, 6.53], [5.96, 4.64, 0.77], [2.81, 3.3, 3.11], [7.8, 1.21, 7.48], [1.15, 8.73, 9.37], [8.25, 5.62, 11.22], [8.9, 4.02, 3.96], [4.51, 2.36, 1.43], [7.04, 2.2, 0.69], [1.19, 7.62, 3.72], [4.61, 2.76, 9.72], [5.56, 9.49, 11.41], [6.55, 7.23, 0.58], [4.72, 1.69, 3.93], [2.9, 9.38, 11.38], [9.38, 3.36, 10.48], [8.66, 5.19, 8.64], [1.34, 7.56, 6.91], [8.89, 10.99, 9.03], [3.27, 8.33, 2.33], [10.56, 5.67, 2.82], [9.58, 8.8, 5.19], [4.65, 0.3, 10.77], [3.4, 2.9, 6.95], [3.03, 0.55, 5.91], [2.49, 1.88, 10.91], [1.32, 7.79, 0.41], [9.31, 1.53, 4.92], [11.58, 2.32, 11.56], [6.47, 3.33, 2.92], [1.52, 10.66, 4.49], [7.8, 8.71, 10.25], [0.73, 11.6, 6.95], [6.14, 3.43, 7.63], [3.91, 7.54, 7.65], [9.36, 1.16, 0.34], [0.12, 6.45, 9.0], [6.82, 3.95, 9.98], [8.93, 3.62, 6.56], [0.84, 1.74, 9.04], [3.27, 5.92, 3.33], [1.43, 10.14, 1.89], [2.64, 9.75, 6.73], [3.0, 6.99, 10.04], [0.82, 2.56, 6.54], [10.94, 4.09, 8.23], [7.96, 0.17, 2.34], [11.5, 0.29, 2.96], [10.33, 1.35, 7.8], [8.02, 5.57, 2.13], [3.4, 0.8, 8.55], [4.73, 4.19, 4.72], [2.59, 0.71, 2.64], [6.33, 10.53, 9.14], [9.69, 3.54, 1.46], [6.93, 2.63, 5.33], [7.19, 11.47, 11.41], [10.17, 5.96, 6.53], [5.59, 7.46, 9.72], [5.35, 1.11, 6.77], [4.65, 5.24, 8.84], [2.13, 4.54, 5.27], [1.09, 4.14, 10.17]], "Si": [[3.23, 4.52, 4.09], [2.85, 8.14, 6.58], [9.13, 0.31, 7.73], [5.88, 10.9, 10.69], [0.28, 1.41, 7.57], [5.67, 2.97, 4.24], [10.01, 2.62, 0.16], [1.94, 11.01, 6.01], [9.35, 4.7, 2.53], [8.73, 2.97, 5.11], [0.38, 7.86, 8.22], [7.87, 0.8, 0.87], [7.79, 9.77, 9.01], [4.28, 6.81, 9.05], [0.56, 4.9, 8.84], [2.76, 7.45, 3.62], [2.06, 8.19, 10.61], [6.6, 2.08, 6.93], [3.77, 1.42, 10.02], [6.39, 8.19, 10.93], [3.6, 1.94, 2.73], [2.01, 3.67, 6.63], [1.33, 11.33, 2.98], [2.24, 8.93, 1.22], [5.95, 3.13, 1.38], [8.32, 4.51, 10.06], [1.07, 2.53, 10.43], [9.68, 4.77, 7.44], [7.17, 5.76, 0.79], [9.47, 9.22, 6.73], [3.78, 1.33, 7.08], [5.52, 3.9, 9.06]]}}, "density": {"method": "The volume that VASP's r²SCAN+rVV10 gave after the learned potential's quench.", "known_error": "It was 4% from the measured density (root mean square) in 45 oxide glasses and dense films.", "g_per_cm3": 2.37}, "thermal_conductivity": {"method": "Calculated by the harmonic theory of Allen and Feldman, in r²SCAN+rVV10 without spin, by our plane-wave PAW DFT code. That relaxed the cell's atoms again at its volume, to 0.003 eV/Å, and found its force constants by perturbation theory, at 500 eV and Γ. They were interpolated to 4×4×4 wavevectors, with the long-ranged forces of the Born charges. A mode's diffusivity sums its couplings to the others by the heat flux, and we gave that sum's delta function a Gaussian's standard deviation of 1.5 meV, which is four spacings of the lower half of the modes. The modes have Bose–Einstein statistics, and the structure is frozen at every temperature. Anharmonicity, the long free paths of sound waves, any electrons' heat and a film's interfaces are left out.", "known_error": "It usually reads low, and it failed its check on films. For about 55 bulk oxide glasses at room temperature, it gave a median 0.8 of the measured value, and 0.65 to 1.1 for eight in ten. About a quarter of those were measured as diffusivities, which we multiplied by our own heat capacities. For 19 oxide and nitride films the median was 0.8 too, but that range was 0.5 to 1.6, and it predicted the changes between one laboratory's films no better than assuming none. In–Zn and In–Ga–Zn oxides read 0.45 to 0.75, and no oxide of Hf or Zr could be checked. Other temperatures are nearly unchecked, and the cold values can be much lower still, as Si₃N₄'s was at 100 K.", "at_300_k_w_per_m_k": 0.788, "along_x_y_and_z_at_300_k_w_per_m_k": [0.781, 0.796, 0.789], "by_temperature_w_per_m_k": {"100 K": 0.39, "150 K": 0.542, "200 K": 0.65, "250 K": 0.728, "300 K": 0.788, "400 K": 0.872, "500 K": 0.925, "600 K": 0.961}}, "dielectric_response": {"method": "Perturbation theory in r²SCAN+rVV10 by our DFT code, on a shifted 2×2×2 mesh, with the ions' part from the harmonic modes at Γ. One soft mode can dominate that part in a cell.", "known_error": "These weren't themselves checked against measurements. In 356 oxide cells both constants were a median 2% above those of a method in VASP, whose static constant erred by about 25% against measured oxides. That one was 1.6 to 1.8 times too high for five of nine films with much La or Zr, and only 0.4 to 0.6 of the four highest measured constants, those of Nb₂O₅, SrTa₂O₆, LaLuO₃ and a bismuth borate.", "electronic_dielectric_constant": 2.19, "static_dielectric_constant": 4.26, "mean_born_charges_e": {"La": 3.61, "O": -1.63, "Si": 3.19}}, "run_times": ["r²SCAN+rVV10 relaxation, perturbation theory with a field and Allen–Feldman sums in our DFT code (101 atoms): 476 s on 16 vCPUs (AMD EPYC)."]}